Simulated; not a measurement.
{"series": "Capture at the levels of Zn_Si–Si_i in silicon", "what_changes": "the charge", "about": "These values are gathered from the members' own records, and the series may have further members that aren't given here. A pair of members is compared in the methods that have both. The methods disagree on it if two put it in opposite orders, each by more than any stated margin, and it's otherwise too close to tell if one is within that margin. Signs are counted likewise. A percentage is null where the mean size is within the margin. Agreement between methods doesn't show that they're right.", "quantities": [{"quantity": "the level above the valence band, in eV", "methods_and_checks": ["DFT, in supercells of 120 to 224 sites, with the screened hybrid HSE06, r²SCAN with 1/ε∞ of exact exchange (DD-r²SCAN), the middle-range hybrid HISS and plain r²SCAN. Each has its own band edges and its own curves, along the line between the two charges' minima. A small v is a vacancy. HSE06's levels passed their lab check, missing 55 measured ones, mostly in Si, Ge and GaN, by 0.13 eV on average (10% of the gap), while HISS's and r²SCAN's failed it. HSE06's differences within a host missed by 0.14 eV, nearly their own mean size, its only three in oxides were about 0.4 eV too shallow, and no gate oxide or silicon nitride was checked."], "members": [{"member": "(+2/+1)", "note": "Its own record has further notes. In Zn_Si–Si_i(+2), Zn has left its site. In Zn_Si–Si_i(+1), Zn has left its site.", "HSE06": 0.32, "DD-r²SCAN": 0.26, "HISS": 0.53, "r²SCAN": 0.01}, {"member": "(+1/0)", "note": "Its own record has further notes. In Zn_Si–Si_i(+1), Zn has left its site. In Zn_Si–Si_i(0), Zn has left its site.", "HSE06": 0.72, "DD-r²SCAN": 0.66, "HISS": 0.97, "r²SCAN": 0.39}], "agreement": {"margin": 0.03, "all methods": {"on_each_member's_sign": {"agree": 1, "disagree": 0, "too_close_to_tell": 1}, "on_each_pair's_order": {"agree": 1, "disagree": 0}}, "DD-r²SCAN against HSE06": {"on_each_member's_sign": {"agree": 2, "disagree": 0}, "on_each_pair's_order": {"agree": 1, "disagree": 0}, "mean_difference": -0.06, "mean_absolute_difference_as_percent_of_the_mean_size": 11.5, "mean_absolute_difference_in_changes_between_members_as_percent_of_their_mean_size": 0.0}, "HISS against HSE06": {"on_each_member's_sign": {"agree": 2, "disagree": 0}, "on_each_pair's_order": {"agree": 1, "disagree": 0}, "mean_difference": 0.23, "mean_absolute_difference_as_percent_of_the_mean_size": 44.2, "mean_absolute_difference_in_changes_between_members_as_percent_of_their_mean_size": 10.0}, "r²SCAN against HSE06": {"on_each_member's_sign": {"agree": 1, "disagree": 0, "too_close_to_tell": 1}, "on_each_pair's_order": {"agree": 1, "disagree": 0}, "mean_difference": -0.32, "mean_absolute_difference_as_percent_of_the_mean_size": 61.5, "mean_absolute_difference_in_changes_between_members_as_percent_of_their_mean_size": 5.0}}}, {"quantity": "the mean of the two charges' relaxation energies, in eV", "methods_and_checks": ["DFT, in supercells of 120 to 224 sites, with the screened hybrid HSE06, r²SCAN with 1/ε∞ of exact exchange (DD-r²SCAN), the middle-range hybrid HISS and plain r²SCAN. Each has its own band edges and its own curves, along the line between the two charges' minima. A small v is a vacancy. These missed their lab check: 20 in HSE06, mostly in GaN, were too large by 0.17 eV on average (53% of their mean), as an offset and not a factor, though changes within a host were good to 28%."], "members": [{"member": "(+2/+1)", "note": "Its own record has further notes. In Zn_Si–Si_i(+2), Zn has left its site. In Zn_Si–Si_i(+1), Zn has left its site.", "HSE06": 0.01, "DD-r²SCAN": 0.01, "HISS": 0.01, "r²SCAN": 0.01}, {"member": "(+1/0)", "note": "Its own record has further notes. In Zn_Si–Si_i(+1), Zn has left its site. In Zn_Si–Si_i(0), Zn has left its site.", "HSE06": 0.01, "DD-r²SCAN": 0.01, "HISS": 0.01, "r²SCAN": 0.01}], "agreement": {"margin": 0.03, "all methods": {"on_each_member's_sign": {"agree": 0, "disagree": 0, "too_close_to_tell": 2}, "on_each_pair's_order": {"agree": 0, "disagree": 0, "too_close_to_tell": 1}}, "DD-r²SCAN against HSE06": {"on_each_member's_sign": {"agree": 0, "disagree": 0, "too_close_to_tell": 2}, "on_each_pair's_order": {"agree": 0, "disagree": 0, "too_close_to_tell": 1}, "mean_difference": 0.0, "mean_absolute_difference_as_percent_of_the_mean_size": null, "mean_absolute_difference_in_changes_between_members_as_percent_of_their_mean_size": null}, "HISS against HSE06": {"on_each_member's_sign": {"agree": 0, "disagree": 0, "too_close_to_tell": 2}, "on_each_pair's_order": {"agree": 0, "disagree": 0, "too_close_to_tell": 1}, "mean_difference": 0.0, "mean_absolute_difference_as_percent_of_the_mean_size": null, "mean_absolute_difference_in_changes_between_members_as_percent_of_their_mean_size": null}, "r²SCAN against HSE06": {"on_each_member's_sign": {"agree": 0, "disagree": 0, "too_close_to_tell": 2}, "on_each_pair's_order": {"agree": 0, "disagree": 0, "too_close_to_tell": 1}, "mean_difference": 0.0, "mean_absolute_difference_as_percent_of_the_mean_size": null, "mean_absolute_difference_in_changes_between_members_as_percent_of_their_mean_size": null}}}]}